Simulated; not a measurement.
{"formula": "GaAl3N4", "space_group": "Pmn2_1", "property": "point defect", "of": {"defect": "interstitial H"}, "method": {"name": "DD-RSH-CAM supercell at one k-point, with the atoms held where r²SCAN left them after a search in PBEsol, and corrected for its size", "program": "VASP 6.6.1, with our DFT code for the band gap and the permittivities, and pydefect 0.10.1 for the correction", "known_error": "Hydrogen's levels were 0.13 eV from measured ones on average in eight semiconductors, though in wide gaps it came out deep where a shallow state is also seen."}, "notes": ["Charges from +1 to −1 were calculated, in a supercell of 64 atoms whose images lie 9.7 Å apart. There, at one mean-value k-point, away from Γ, VASP relaxed eleven defect structures with PBEsol, and then, with r²SCAN, the best at each charge that the defect held. A relaxation stops, often at its first step in the second functional, once it is predicted to gain under 4 meV more in the first or 8 meV in the second, and that gain is counted. One that runs out of steps may have up to 50 meV left. The size correction (after Kumagai and Oba) uses a static permittivity of 8.1 to 9.4 by axis.", "Only its likeliest places were calculated, so a lower one may have been missed. Only the nearest neighbours are listed, so longer bonds may be left out.", "The remaining notes are on the crystal's structure and ground state.", "The gap in r²SCAN is typically 20 to 30% too narrow, by our tests."], "structure": {"cell": {"a": 6.248, "b": 5.41, "c": 5.039}, "sites": [["Ga", "2a", 0, 0.1661, 0], ["Al", "2a", 0, 0.8314, 0.4996], ["Al", "4b", 0.2499, 0.3339, 0.4995], ["N", "2a", 0, 0.1651, 0.3899], ["N", "2a", 0, 0.8248, 0.876], ["N", "4b", 0.2444, 0.6631, 0.3758]], "relaxed_in": "r²SCAN", "starting_structure": "a calculated one from the Alexandria database"}, "values": {"host_band_gap_eV": 5.74, "stable_charges": [1, -1], "transition_levels": [{"charges": "+1/-1", "above_valence_band_eV": 3.73, "below_conduction_band_eV": 2.0}]}, "ground_state": {"method": "r²SCAN", "program": "our DFT code", "energy_above_hull_meV_per_atom": 2, "magnetic_order": "none"}, "notes_on_the_results": {"notes": ["VASP then ran DD-RSH-CAM on three of the defect's structures and on the perfect cell, with the atoms held. Those are the states that were stable in r²SCAN or might become so, and the hybrid hasn't tested any other charge. The valence-band top is the perfect cell's highest level, moved by r²SCAN's step from its k-point to the true top, and the gap of 5.7 eV is DD-RSH-CAM's by our DFT code. DD-RSH-CAM's share of exact exchange falls from 100% at short range to 22% at long range, which is the inverse of the crystal's electronic permittivity, and is half way between at 0.3 Å.", "As the Fermi level rises through the gap, the defect's charge goes from +1 to −1. (+1/−1) lies 3.73 eV above the valence-band top and 2.00 eV below the conduction-band bottom. It takes more than one electron at once (negative U), and there the charge 0 lies 0.78 eV higher.", "Counting from the valence-band top, the study from r²SCAN's energies, in HSE06's gap of 5.0 eV, has (+1/−1) at 3.14 eV. That puts (+1/−1) 1.83 eV below HSE06's conduction-band bottom.", "At a charge of +1, it has 1 N at 1.04 Å. At a charge of −1, it has 2 Al at 1.74 Å and 1 Ga at 1.81 Å."]}, "run_times": {"this_property": ["Our DFT code, r²SCAN DFPT permittivity and Born charges with their ground state (16 atoms, 54 k-points, further k-points of its own for the field's response): 11 s on 16 vCPUs (AMD EPYC).", "Our DFT code, RPA@r²SCAN dielectric matrix at one q-point with its ground state (16 atoms, 4 k-points, 711 empty bands, 150 eV screening cutoff): 18 s on 16 vCPUs (AMD EPYC).", "Our DFT code, DD-RSH-CAM single point (16 atoms, 36 k-points): 33 s on 16 vCPUs (AMD EPYC).", "Our DFT code, r²SCAN single point (16 atoms, 54 k-points): 5 s on 4 vCPUs (AMD EPYC).", "Our DFT code, HSE06 single point (16 atoms, 36 k-points): 19 s on 16 vCPUs (AMD EPYC).", "Our DFT code, r²SCAN single point with band energies (16 atoms, 108 k-points, bands at 4 k-points): 7 s on 4 vCPUs (AMD EPYC).", "Our DFT code, r²SCAN DFPT Γ-point phonons, permittivity and Born charges with their ground state (16 atoms, 54 k-points, further k-points of its own for the field's response): 25 s on 16 vCPUs (AMD EPYC).", "pydefect, finite-size charge corrections, 13 runs: 2 to 3 s each on 4 vCPUs (AMD EPYC), summing to 36 s.", "Its runs, timed or not, include those on the perfect crystal, and the semilocal search for the defect's structures."]}}